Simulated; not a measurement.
{"formula": "GaAs", "space_group": "P6_3mc", "property": "point defect", "of": {"defect": "C on As's site"}, "method": {"name": "r²SCAN supercell at one k-point, searched from several starting structures in PBEsol, corrected for its size, and set against HSE06's band edges", "program": "VASP 6.6.1, with our DFT code for the band edges and the permittivity, and pydefect 0.10.1 for the correction", "known_error": "Twenty-four acceptors' levels were 0.26 eV from measured ones on average, and mostly too deep; formation energies were 0.5 eV off for Schottky and Frenkel pairs, nearly all in halides, and a like calculation of neutral oxygen vacancies was 0.8 eV off."}, "notes": ["Charges from +1 to −1 were calculated, in a supercell of 48 atoms whose images lie 10.4 Å apart. There, at one mean-value k-point, away from Γ, VASP relaxed ten defect structures with PBEsol, and then, with r²SCAN, the best at each charge that the defect held. A relaxation stops, often at its first step in the second functional, once it is predicted to gain under 4 meV more in the first or 8 meV in the second, and that gain is counted. One that runs out of steps may have up to 50 meV left. The size correction (after Kumagai and Oba) uses a static permittivity of 12.7 to 13.4 by axis.", "Only the nearest neighbours are listed, so longer bonds may be left out."], "caution": "Some of these results are doubtful; see the notes after them.", "values": {"host_band_gap_eV": 1.34, "stable_charges": [0, -1], "transition_levels": [{"charges": "0/-1", "above_valence_band_eV": 0.04, "below_conduction_band_eV": 1.31, "kind": "shallow acceptor"}], "formation_energy_with_fermi_level_at_valence_band_top_eV": {"0": 2.06, "-1": 2.1}, "formation_energy_with_fermi_level_in_mid_gap_eV": 1.43, "growth_for_these_energies": {"favours_the_defect": "most", "chemical_potentials_from_elements_at_0_K_eV": {"C": 0.0, "As": -0.89}, "in_equilibrium_with": ["elemental C", "elemental Ga"]}}, "measured": ["Measured on GaAs (F-43m): defect level above the valence band 0.027 eV (for C, acceptor).", "Measured on GaAs (zincblende, F-43m): defect level above the valence band 0.026 eV (for C, acceptor).", "Measured on GaAs (F-43m): defect level above the valence band 0.027 eV (for C, acceptor, As site).", "Measured on GaAs (cubic, F-43m): defect level above the valence band 26 meV (for C, 298 K, acceptor).", "Measured on GaAs (F-43m): defect level above the valence band 26.7 meV, or 0.0267 eV (for C, acceptor, As site).", "Measured on GaAs (F-43m): defect level above the valence band 27 meV (for C, acceptor, on As site)."], "structure": {"cell": {"a": 3.994, "c": 6.587}, "sites": [["Ga", "2b", "1/3", "2/3", 0], ["As", "2b", "1/3", "2/3", 0.3739]], "relaxed_in": "r²SCAN", "starting_structure": "a calculated one from the Open Quantum Materials Database"}, "ground_state": {"method": "r²SCAN", "program": "our DFT code", "energy_above_hull_meV_per_atom": 11, "magnetic_order": "none"}, "notes_on_the_results": {"notes": ["Aligned by the mean electrostatic potential, HSE06's valence-band top lies 0.15 eV below r²SCAN's, and its conduction-band bottom 0.25 eV above r²SCAN's, whose gap is 0.94 eV with the supercell's settings. Unless it is said below, a deep level stays put while those edges move, so its depth changes by that edge's shift.", "The level (0/−1) is shallow: no deeper state of its hole was found by a search that began in PBEsol, and a hydrogen-like model with a calculated band mass of 0.47 free-electron masses binds it by roughly 0.038 eV.", "At a charge of −1, it has 4 Ga at 2.04 to 2.07 Å, where As had 4 Ga at 2.45 Å.", "With the Fermi level at the valence-band top, the formation energy is 4.14 eV at a charge of +1. By these runs that charge is never stable, and in a larger cell the defect may not keep it.", "The remaining notes are on the crystal's structure and ground state.", "The crystal lies 11 meV per atom above another structure of this formula, a measured one (COD 9008845) in space group F-43m.", "At its size, the gap in r²SCAN is typically 20 to 40% too narrow, by our tests, and can be under half the real one."]}, "run_times": {"this_property": ["Our DFT code, r²SCAN single point (4 atoms, 144 k-points): 5 s on 4 vCPUs (AMD EPYC).", "Our DFT code, HSE06 single point with band energies (4 atoms, 196 k-points, bands at 1 k-point): 20 s on 16 vCPUs (AMD EPYC).", "Our DFT code, r²SCAN single point with band energies (4 atoms, 320 k-points, bands at 4 k-points): 7 s on 4 vCPUs (AMD EPYC).", "Our DFT code, r²SCAN DFPT Γ-point phonons, permittivity and Born charges with their ground state (4 atoms, 320 k-points, 1,152-point k-mesh for the density and further k-points of its own for the field's response): 88 s on 4 vCPUs (AMD EPYC).", "pydefect, finite-size charge corrections, 9 runs: 2 to 3 s each on 4 vCPUs, summing to 23 s.", "Its runs, timed or not, include those on the perfect crystal, and any on an element, but not those behind its hull of competing phases."]}}